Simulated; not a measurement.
{"formula": "Sc3NiRh2In3", "space_group": "P-62m", "property": "plasma frequency and Fermi velocity", "method": {"name": "r²SCAN", "program": "The DFT code and BoltzTraP2 26.3.1", "known_error": "In our tests on 28 metals, its plasma frequencies missed the measured ones by 13% in the median and were mostly too high, most of all in the magnets Fe and FeSn, at 1.7 and 2.6 times the measured."}, "notes": ["BoltzTraP2 interpolated the bands from 4560 irreducible k-points. The sums over the Fermi surface are at 300 K, without spin–orbit coupling. The plasma frequency is Drude's, unscreened. All electrons are taken to have one mean free path λ, which isn't calculated. Correlations that make electrons heavier are left out."], "structure": {"cell": {"a": 7.458, "c": 3.422}, "sites": [["Sc", "3f", 0.4048, 0, 0], ["Ni", "1a", 0, 0, 0], ["Rh", "2d", "1/3", "2/3", 0.5], ["In", "3g", 0.7401, 0, 0.5]], "relaxed_in": "r²SCAN", "starting_structure": "a calculated one from the Alexandria database"}, "values": {"plasma_frequency_eV": 3.62, "rms_fermi_velocity_1e5_m_per_s": 3.87, "resistivity_times_mean_free_path_1e-16_ohm_m2": 16.0, "lowest_plasma_frequency_eV": 3.28, "highest_plasma_frequency_eV": 4.22, "resistivity_times_mean_free_path_along_best_axis_1e-16_ohm_m2": 12.9, "resistivity_times_mean_free_path_along_worst_axis_1e-16_ohm_m2": 18.2}, "ground_state": {"method": "r²SCAN", "program": "dft", "energy_above_hull_meV_per_atom": 32, "magnetic_order": "none"}, "notes_on_the_results": {"notes": ["The plasma frequency is 3.28 eV in the ab plane and 4.22 along c, with a root mean square of 3.62. On their own k-mesh, these sums have 0.61 states per eV and atom at the Fermi level.", "The resistivity times λ is 18.2 × 10⁻¹⁶ Ω m² in the ab plane and 12.9 along c, with a harmonic mean of 16.0."]}, "run_times": {"this_property": ["r²SCAN single point with band energies, 2 runs (9 atoms, 324 k-points): 24 s (bands at 64 k-points) and 30 s (bands at 120 k-points) on 4 vCPUs (AMD EPYC).", "r²SCAN single point with band energies, 12 runs (9 atoms, 324 k-points): from 16 s (bands at 280 k-points) to 48 s (bands at 1,520 k-points) on 16 vCPUs (AMD EPYC), summing to 5.8 min.", "BoltzTraP2, band interpolation and Boltzmann transport, 5 runs (9 atoms, 7 bands): from 5 s (64 irreducible k-points) to 38 s (1,728 irreducible k-points) on 4 vCPUs (AMD EPYC), summing to 66 s.", "BoltzTraP2, band interpolation and Boltzmann transport (9 atoms, 7 bands, 4,560 irreducible k-points): 3.9 min on 32 vCPUs (AMD EPYC).", "Together these used 3.7 vCPU-hours."]}}